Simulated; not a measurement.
{"formula": "VPt3", "space_group": "Pm-3m", "property": "relaxed structure and formation energy", "method": {"name": "r²SCAN", "program": "our DFT code", "known_error": "On magnetic metals in our tests, it missed measured formation enthalpies by 0.08 eV per atom and volumes by 2% on average."}, "notes": ["A learned potential took the relaxation's first steps, and DFT finished it. No distortion of lower symmetry was looked for, except any that an order of spins or orbitals brings, so the crystal may be unstable against one.", "The values with spin–orbit coupling rest on a further run, with no atom moved and the spins started along c. All the others leave it out. In our tests on six compounds, our DFT code and VASP differed by 0.01 eV per atom on average in the coupling's effect on the formation energy.", "The hull is built from a list of measured and predicted phases of these elements, in the same method. Most of those were relaxed by a learned potential and then loosely by DFT, which in a few left the potential's cell as it was.", "In our tests the cohesive energies of 22 transition metals missed by 0.4 eV per atom on average, and a compound carries its elements' errors in proportion.", "The states at the Fermi level are averaged over about 0.1 eV.", "The formation energy is relative to bcc V and fcc Pt.", "r²SCAN can give a metal moments that are too large, or that the real one lacks, and can choose the wrong order."], "structure": {"cell": {"a": 3.899}, "sites": [["V", "1a", 0, 0, 0], ["Pt", "3c", 0, 0.5, 0.5]], "relaxed_in": "r²SCAN", "before_relaxation": {"source": "a measured one from the Crystallography Open Database", "space_group": "Pm-3m", "cell": {"a": 3.879}, "sites": [["V", "1a", 0, 0, 0], ["Pt", "3c", 0, 0.5, 0.5]]}}, "values": {"formation_energy_eV_per_atom": -0.524, "energy_above_hull_meV_per_atom": 0, "cohesive_energy_eV_per_atom": 5.95, "band_gap_eV": 0.0, "states_at_fermi_level_per_eV_per_atom": 0.95, "unenhanced_sommerfeld_coefficient_mJ_per_K2_per_mol_of_atoms": 2.24, "density_g_per_cm3": 17.83, "volume_Å3_per_atom": 14.82, "magnetic_order": "ferromagnetic", "kind_of_order_is_decided_in_this_method": true, "net_moment_μB_per_formula_unit": 1.38, "formation_energy_with_spin_orbit_eV_per_atom": -0.509, "band_gap_with_spin_orbit_eV": 0.0, "states_at_fermi_level_with_spin_orbit_per_eV_per_atom": 0.94, "dimensions_of_bonding": 3, "is_polar": false, "nearest_neighbours_Å": {"V–Pt": 2.76}, "neighbours": {"V": "12 Pt at 2.76 Å [cuboctahedron]", "Pt": "4 V at 2.76 Å and 8 Pt at 2.76 Å [cuboctahedron]"}, "shortest_distances_of_other_pairs_Å": {"V–V": 3.9}, "lowest_mixture_of_other_formulas": [{"formula": "VPt5", "space_group": "Cmmm", "share_of_atoms": 0.5, "formation_energy_eV_per_atom": -0.39, "structure_is_from": "Alexandria"}, {"formula": "VPt2", "space_group": "Immm", "share_of_atoms": 0.5, "formation_energy_eV_per_atom": -0.615, "structure_is_from": "the Materials Project"}], "energy_above_that_mixture_meV_per_atom": -22}, "measured": ["Measured at an unlisted temperature: a = 3.879 Å (Waterstrat, Metallurgical Transactions 4, 455, 1973; COD 1539289). The relaxed volume is 1.6% larger.", "The measured magnetic order is ferromagnetic, at 4.2 K, by magnetisation measurements (Jesser et al., Journal de Physique, 1981).", "The measured Curie temperature is about 240 K, by remanent magnetisation measurements (Jesser et al., Journal de Physique, 1981).", "A real order can be non-collinear, or repeat over a longer distance than any of the few arrangements that are calculated.", "Measured on VPt3 (I4/mmm): formation enthalpy -110 kJ/mol (direct synthesis calorimetry at 1473 K).", "Measured: saturation moment per atom 0.0253 μB (Cu3Au type, atomically ordered).", "Measured: saturation moment per atom 0.025 μB (4.2 K, high-field magnetization to 150 kOe).", "Measured: volume 14.49 Å³/atom (diffraction).", "Measured: volume 14.59 Å³/atom (diffraction)."], "notes_on_the_results": {"notes": ["Another structure of this formula, a measured one (COD 2311011) in space group I4/mmm, lies 5 meV per atom above the crystal, which counts as a tie, and has nearly the same volume.", "The relaxed crystal is itself among the listed phases, one from the Materials Project, and the Materials Project or the COD lists a sample in its space group."]}, "run_times": {"relaxation_and_ground_state": ["Our DFT code, r²SCAN single point, 9 runs: from 7 s (4 atoms, 128 k-points, spin-polarised) to 48 s (8 atoms, 432 k-points, spin-polarised, light settings) on 4 vCPUs, summing to 2.7 min.", "Our DFT code, r²SCAN single point (16 atoms, 256 k-points, spin-polarised, light settings): 11 s on 16 vCPUs (AMD EPYC).", "Our DFT code, r²SCAN relaxation (4 atoms, 686 k-points, spin-polarised, 4 steps): 29 s on 4 vCPUs (AMD EPYC).", "Our DFT code, r²SCAN relaxation (4 atoms, 3,456 k-points, spin-polarised, 4 steps): 21 s on 16 vCPUs (AMD EPYC).", "Our DFT code, r²SCAN single point with band energies (4 atoms, 3,456 k-points, bands at 140 k-points, spin-polarised): 25 s on 4 vCPUs (AMD EPYC).", "Our DFT code, r²SCAN single point with density of states (4 atoms, 2,916 k-points, spin-polarised): 24 s on 4 vCPUs (Intel Xeon 6975P-C).", "Our DFT code, r²SCAN+SOC single point with density of states (4 atoms, 2,916 k-points): 4.6 min on 4 vCPUs (Intel Xeon 6975P-C).", "Together these used 43 vCPU-minutes."]}}